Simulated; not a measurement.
{"material": "amorphous Hf₄₇Zr₄₀Ti₁₃ oxide", "family": "amorphous high-κ oxides", "design": {"base": "Hf", "second": "Ti", "second_percent": 13, "third": "Zr", "third_percent": 40, "fourth": null, "fourth_percent": 0, "nitrogen": 0}, "nominal_atomic_percent": {"Hf": 15.67, "O": 66.67, "Ti": 4.33, "Zr": 13.33}, "method": "One cell of this glass, which learned potentials quenched from the melt and DFT then relaxed. One cell's values scatter about the glass's. Springs kept the hot anions from pairing. So fast a quench leaves more disorder than a real glass has, and the composition may really crystallise or unmix. VASP then calculated the cells in r²SCAN+rVV10 at one k-point, without spin. A learned potential proposes how the ions follow a strain or a field, and directions in which it slides are pinned. That can leave one cell's modulus a fifth too high. The moduli are Voigt's averages, an upper bound. Neighbours are counted within 1.32 times the cation's usual distance to its three nearest anions, and their means are over the cations. The mean bond length averages each kind of bond's median. The formation energy is from the elements' crystals and molecules, with no correction. The electrons' responses are plain r²SCAN's. The spectrum is of independent electrons on a finer mesh, with the empty bands raised by HSE06's shift. Tauc's line is fitted where α is 30,000 to 200,000 per cm, and no gap is given where it ends well below the cells' lowest transitions. The index is at 633 nm, from ε∞ in a finite field, with that spectrum's dispersion.", "check_against_measurements": {"summary": "Against measurements on dense films and bulk glasses of oxides and oxynitrides, this method's mean error, and its root-mean-square error in a change, were: density 1% low and 5% (45 cases); Young's modulus 18% low and 21% (29 cases); index 1% high and 3% (34 cases); dielectric constant κ 3% low and 37% (76 cases); Tauc gap 13% low and 23% (31 cases, and 1 with no value). Over amorphous materials of all sorts, they were 1% high and 2% for 50 bond lengths, and 1% high and 13% for 53 coordination numbers. No formation energy or thermal conductivity was compared.", "properties": {"density": {"bar": "met", "least_change_taken_as_resolved": "12%"}, "Young's modulus": {"bar": "missed, with an error in a change of 21% (23% among films), against a bar of 11% and 64% for predicting no change", "least_change_taken_as_resolved": "26%"}, "refractive index": {"bar": "missed, with an error in a change of 4.1% among films, against a bar of 3.5% and 19% for predicting no change", "least_change_taken_as_resolved": "7%"}, "dielectric constant κ": {"bar": "missed, with an error in a change of 37% (45% among films), against a bar of 15% and 90% for predicting no change", "least_change_taken_as_resolved": "57%"}, "Tauc gap": {"bar": "missed, with an error in a change of 23%, against a bar of 9% and 39% for predicting no change", "least_change_taken_as_resolved": "26%"}, "mean bond length": {"bar": "missed, with an error in a change of 2.7% among films, against a bar of 2% and 22% for predicting no change", "least_change_taken_as_resolved": "4%"}, "mean coordination number": {"bar": "missed, with an error in a change of 13% (15% among films), against a bar of 10% and 69% for predicting no change", "least_change_taken_as_resolved": "17%"}}}, "known_limit": "In the comparison with measurements, five of nine films with much La or Zr had a calculated κ of 1.6 to 1.8 times the measured one, though two of LaLuO₃ had a third too little. So a rise in κ that comes from adding either may not be real.", "atoms_in_the_cell": {"Hf": 15, "O": 66, "Ti": 5, "Zr": 13}, "density_g_per_cm3": 7.471, "youngs_modulus_gpa": 146.145, "mean_coordination": 6.606, "mean_bond_length_angstrom": 2.107, "formation_energy_ev_per_atom": -3.648, "bulk_modulus_gpa": 143.839, "shear_modulus_gpa": 54.914, "failures": [], "structure_from_the_learned_potential": {"cubic_cell_side_angstrom": 10.495, "positions_angstrom": {"Hf": [[4.558, 1.799, 3.955], [2.805, 0.015, 6.204], [7.285, 9.878, 3.268], [3.684, 2.148, 9.121], [4.819, 4.358, 6.812], [3.229, 8.57, 9.23], [9.807, 8.232, 10.37], [0.08, 5.313, 3.683], [7.245, 5.786, 8.335], [9.697, 6.971, 6.587], [8.889, 3.223, 7.713], [2.617, 3.365, 1.536], [10.144, 1.462, 4.388], [7.688, 6.583, 3.509], [2.411, 7.1, 5.901]], "O": [[6.236, 6.38, 2.082], [5.405, 2.793, 5.69], [3.76, 8.427, 7.2], [5.519, 9.121, 2.071], [4.178, 0.919, 7.519], [8.656, 2.32, 3.247], [0.568, 8.387, 6.141], [1.353, 4.935, 2.014], [5.894, 6.315, 9.859], [5.384, 6.206, 7.375], [7.853, 4.134, 9.313], [3.271, 5.139, 5.66], [5.583, 1.037, 9.809], [8.854, 2.401, 5.813], [4.522, 4.525, 1.2], [2.723, 8.747, 2.03], [8.27, 6.773, 10.12], [5.065, 8.94, 10.129], [10.48, 10.351, 10.254], [6.071, 2.979, 3.102], [9.353, 7.348, 4.54], [6.61, 8.305, 4.417], [9.504, 1.304, 8.467], [0.708, 5.655, 5.667], [1.985, 9.857, 8.026], [0.609, 3.307, 4.181], [7.696, 7.139, 6.83], [4.252, 7.396, 5.007], [10.321, 3.671, 9.871], [9.081, 10.121, 4.188], [8.665, 1.874, 0.404], [2.845, 1.821, 5.205], [7.184, 4.276, 6.83], [3.912, 2.086, 0.664], [6.715, 0.689, 1.617], [3.09, 3.426, 7.477], [9.793, 8.364, 8.307], [6.117, 5.307, 4.407], [7.925, 9.3, 10.174], [1.481, 8.418, 10.304], [2.345, 9.084, 4.736], [1.327, 6.986, 3.619], [7.594, 4.15, 1.419], [7.2, 1.767, 7.896], [3.129, 10.397, 10.352], [7.992, 8.299, 2.156], [0.184, 8.494, 1.827], [3.711, 6.552, 2.678], [4.557, 10.246, 5.136], [9.292, 5.94, 2.212], [1.647, 1.767, 9.062], [3.914, 0.467, 2.595], [9.484, 5.459, 7.938], [1.953, 6.535, 7.835], [3.297, 6.725, 10.306], [0.64, 0.598, 6.034], [5.018, 3.896, 8.845], [3.57, 3.545, 3.317], [2.615, 4.153, 10.012], [0.486, 3.555, 7.298], [8.655, 4.914, 4.434], [1.183, 1.892, 1.19], [6.52, 9.543, 7.277], [0.322, 6.238, 10.365], [6.622, 0.921, 4.564], [0.824, 0.228, 3.176]], "Ti": [[4.893, 5.251, 2.929], [7.518, 2.447, 1.861], [0.182, 1.832, 10.069], [4.782, 0.154, 0.814], [4.416, 5.224, 10.079]], "Zr": [[6.55, 7.884, 0.615], [9.042, 4.989, 0.344], [0.319, 8.816, 3.97], [7.334, 3.425, 4.772], [4.081, 8.741, 3.512], [1.514, 10.203, 1.245], [7.559, 0.723, 9.696], [6.035, 0.798, 6.6], [5.746, 7.957, 6.336], [1.138, 4.974, 8.769], [1.864, 6.941, 1.439], [1.873, 3.622, 5.82], [0.111, 10.142, 7.79]]}}, "structure_relaxed_by_dft": {"cubic_cell_side_angstrom": 10.466, "positions_angstrom": {"Hf": [[4.531, 1.786, 3.953], [2.791, 0.003, 6.2], [7.283, 9.866, 3.245], [3.653, 2.145, 9.102], [4.81, 4.366, 6.798], [3.207, 8.525, 9.187], [9.778, 8.205, 10.359], [0.077, 5.308, 3.674], [7.234, 5.769, 8.325], [9.678, 6.949, 6.581], [8.86, 3.213, 7.688], [2.598, 3.359, 1.54], [10.109, 1.454, 4.379], [7.667, 6.572, 3.508], [2.411, 7.08, 5.869]], "O": [[6.208, 6.367, 2.09], [5.377, 2.783, 5.678], [3.754, 8.431, 7.159], [5.517, 9.106, 2.062], [4.153, 0.942, 7.497], [8.627, 2.3, 3.226], [0.588, 8.354, 6.116], [1.319, 4.908, 1.999], [5.879, 6.281, 9.841], [5.359, 6.202, 7.372], [7.838, 4.123, 9.298], [3.281, 5.129, 5.62], [5.553, 1.033, 9.77], [8.81, 2.368, 5.795], [4.517, 4.491, 1.216], [2.725, 8.719, 2.011], [8.249, 6.745, 10.091], [5.039, 8.898, 10.097], [10.45, 10.316, 10.228], [6.036, 2.983, 3.09], [9.342, 7.313, 4.53], [6.61, 8.296, 4.396], [9.463, 1.3, 8.453], [0.718, 5.632, 5.665], [1.973, 9.822, 8.012], [0.592, 3.295, 4.161], [7.674, 7.111, 6.801], [4.26, 7.376, 4.98], [10.302, 3.657, 9.813], [9.06, 10.088, 4.19], [8.651, 1.885, 0.41], [2.829, 1.812, 5.202], [7.159, 4.27, 6.81], [3.89, 2.065, 0.668], [6.7, 0.69, 1.581], [3.039, 3.499, 7.493], [9.765, 8.327, 8.284], [6.099, 5.296, 4.418], [7.904, 9.27, 10.147], [1.477, 8.396, 10.272], [2.349, 9.067, 4.712], [1.339, 6.963, 3.623], [7.588, 4.166, 1.439], [7.167, 1.781, 7.882], [3.113, 10.364, 10.301], [7.985, 8.277, 2.14], [0.188, 8.472, 1.825], [3.685, 6.515, 2.661], [4.552, 10.238, 5.129], [9.278, 5.946, 2.203], [1.629, 1.759, 9.023], [3.888, 0.46, 2.587], [9.465, 5.432, 7.91], [1.976, 6.538, 7.827], [3.3, 6.696, 10.296], [0.64, 0.588, 6.02], [5.009, 3.877, 8.827], [3.538, 3.527, 3.328], [2.618, 4.121, 10.006], [0.465, 3.522, 7.24], [8.632, 4.896, 4.418], [1.177, 1.888, 1.19], [6.51, 9.529, 7.272], [0.337, 6.216, 10.318], [6.598, 0.926, 4.53], [0.826, 0.234, 3.172]], "Ti": [[4.871, 5.229, 2.946], [7.479, 2.462, 1.853], [0.172, 1.827, 10.054], [4.76, 0.155, 0.798], [4.41, 5.191, 10.067]], "Zr": [[6.531, 7.854, 0.607], [9.05, 4.977, 0.351], [0.327, 8.794, 3.961], [7.311, 3.413, 4.761], [4.079, 8.726, 3.494], [1.516, 10.178, 1.244], [7.539, 0.724, 9.672], [6.016, 0.811, 6.582], [5.746, 7.946, 6.313], [1.17, 4.922, 8.708], [1.858, 6.919, 1.425], [1.874, 3.616, 5.781], [0.1, 10.114, 7.774]]}}, "run_times": ["melt and quench on the learned potential PET-MAD-S 1.6 (with VASP's single points, to correct its pressure), 6 runs (99 to 102 atoms): 4,411 to 9,282 s each on 4 vCPUs (AMD EPYC, Intel Xeon).", "r²SCAN+rVV10 relaxation in VASP, 6 runs (99 to 102 atoms): 342 to 753 s each on 16 vCPUs (AMD EPYC).", "r²SCAN response to a field in VASP, 4 runs (99 to 102 atoms): 1,012 to 1,891 s each on 16 vCPUs (AMD EPYC, Intel Xeon).", "r²SCAN+rVV10 force constants in VASP, 4 runs (99 to 102 atoms): 880 to 944 s each on 16 vCPUs (AMD EPYC).", "r²SCAN+rVV10 elastic constants in VASP, 6 runs (99 to 102 atoms): 986 to 2,617 s each on 16 vCPUs (AMD EPYC).", "HSE06 levels in VASP, 4 runs (99 to 102 atoms): 157 to 264 s each on 16 vCPUs (AMD EPYC, Intel Xeon).", "r²SCAN optical spectrum in VASP, 4 runs (99 to 102 atoms): 582 to 1,107 s each on 16 vCPUs (AMD EPYC, Intel Xeon)."]}